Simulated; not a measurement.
{"material": "amorphous Ga₀.₉La₀.₁O₁.₅ on 4H-SiC", "family": "amorphous insulators on GaN and silicon carbide", "design": {"channel": "4H-SiC", "host": "Ga", "guest": "La", "share": 0.1, "nitrogen": 0}, "what": "one cell of amorphous Ga₀.₉La₀.₁O₁.₅", "formula": "Ga43La5O72", "method": "Quenched from the melt with the learned potential PET-MAD, which also gave the vibrations, and relaxed with its cell in r²SCAN (our DFT code). The gap with vibrations is from one snapshot, so its difference from the gap at rest is noisy. A gap is at Γ. It passes over one filled level for every 20 anions, and up to as many empty ones that are spread over fewer than ten atoms. The optical permittivity is from r²SCAN in VASP.", "check_against_measurements": {"summary": "Barriers for holes were compared with 18 photoemission values from three groups, mostly of simple oxides on GaN. A change of insulator within one group's values was 0.63 eV off, against 1.03 eV for predicting no change, but among the metal oxides alone it was hardly better than predicting no change. Barriers for electrons failed the same check (1.6 eV off, no better than no change), and oxynitrides, the interface's own dipole and the other properties are unchecked.", "properties": {"barrier for holes": {"bar": "missed, with an error in a change of 0.63 eV, where 0.5 was allowed and predicting no change gives 1.03", "least_change_taken_as_resolved": "0.65 eV"}}, "failed": {"barrier for electrons": "an error in a change of 1.63 eV, against a bar of 0.50 and 1.60 for predicting no change"}}, "known_limit": "Against 12 measured cases on GaN and SiC, ten of this method's conduction edges were within about 0.8 eV, as often high as low. MgO's was about 3 eV too low, and that of an oxide of Al and Ti 1.5 eV too high. So a change in the barrier for electrons between insulators was no better than predicting none.", "caveats": ["By our own rule, a cell is partly crystallised if its cations' strongest Bragg peak is over half a perfect crystal's. Glassy ones have 0.15 to 0.4 of it, and some lie between.", "The hybrid's gaps of these glasses can miss those of real films by about 2 eV either way. Silica's is 9.9 eV against a measured 8.9 (Afanas'ev and Stesmans, 2000), and MgO's barriers on GaN are 2.3 eV for holes and 0.1 for electrons, against a measured 1.2 and 2.8 (Supardan and colleagues, 2019)."], "quench_ps": 15.0, "partly_crystallised": false, "density_g_cm3": 5.033, "optical_permittivity_zz": 3.409, "gap_ev": {"r2scan": 2.713, "hse06": 3.854, "dielectric_dependent_pbe0": 5.026, "dielectric_dependent_pbe0_with_vibrations": 4.788}, "cations": {"Ga": {"anions_around": 4.279, "median_bond_angstrom": 1.869}, "La": {"anions_around": 7.2, "median_bond_angstrom": 2.522}}, "largest_force_left_ev_angstrom": 0.036, "structure_from_learned_potential": {"lattice_angstrom": [[11.684, 0.0, 0.0], [0.0, 11.684, 0.0], [0.0, 0.0, 11.684]], "sites_fractional": [["Ga", 0.1766, 0.3216, 0.4757], ["O", 0.746, 0.8598, 0.043], ["Ga", 0.8598, 0.7708, 0.1032], ["O", 0.6576, 0.3182, 0.513], ["O", 0.5473, 0.7613, 0.2206], ["O", 0.0265, 0.413, 0.9409], ["O", 0.8543, 0.9658, 0.414], ["Ga", 0.3607, 0.4756, 0.3592], ["O", 0.0454, 0.2824, 0.3914], ["Ga", 0.7183, 0.4413, 0.4254], ["O", 0.3507, 0.8786, 0.0972], ["La", 0.0475, 0.2823, 0.7743], ["O", 0.9417, 0.1152, 0.2679], ["O", 0.6144, 0.8918, 0.7769], ["Ga", 0.4687, 0.7966, 0.3575], ["O", 0.1676, 0.1753, 0.9068], ["O", 0.9398, 0.3129, 0.1711], ["O", 0.8979, 0.88, 0.2097], ["O", 0.5989, 0.7185, 0.9068], ["O", 0.3573, 0.8372, 0.8302], ["O", 0.8859, 0.4654, 0.4386], ["O", 0.7383, 0.3677, 0.2779], ["O", 0.7248, 0.7709, 0.6149], ["O", 0.1798, 0.0326, 0.1265], ["O", 0.764, 0.1515, 0.0975], ["Ga", 0.4977, 0.7892, 0.7968], ["Ga", 0.0881, 0.6353, 0.1318], ["O", 0.3845, 0.1521, 0.9903], ["Ga", 0.1499, 0.5119, 0.9269], ["Ga", 0.8654, 0.754, 0.6878], ["Ga", 0.0356, 0.9676, 0.6724], ["La", 0.4637, 0.314, 0.5736], ["Ga", 0.4072, 0.0465, 0.3751], ["O", 0.5155, 0.1212, 0.7274], ["O", 0.609, 0.2372, 0.917], ["O", 0.8758, 0.3547, 0.6675], ["Ga", 0.8017, 0.4926, 0.6713], ["Ga", 0.6539, 0.4146, 0.1533], ["O", 0.0808, 0.3842, 0.5872], ["O", 0.7166, 0.8078, 0.3986], ["O", 0.278, 0.3884, 0.9968], ["Ga", 0.4028, 0.0284, 0.1018], ["Ga", 0.9503, 0.0909, 0.4245], ["O", 0.9759, 0.0816, 0.0244], ["Ga", 0.1923, 0.8791, 0.1086], ["O", 0.0848, 0.8207, 0.7361], ["O", 0.4759, 0.3715, 0.3592], ["O", 0.5217, 0.944, 0.3572], ["Ga", 0.6562, 0.6471, 0.2317], ["O", 0.0083, 0.0693, 0.79], ["Ga", 0.9883, 0.5749, 0.3785], ["O", 0.1388, 0.6045, 0.4314], ["O", 0.2113, 0.6019, 0.0425], ["O", 0.858, 0.2648, 0.9006], ["Ga", 0.0274, 0.7646, 0.887], ["Ga", 0.5179, 0.2344, 0.2935], ["Ga", 0.8735, 0.8125, 0.346], ["Ga", 0.6863, 0.1675, 0.4734], ["Ga", 0.2282, 0.6977, 0.3406], ["Ga", 0.5785, 0.5773, 0.8346], ["O", 0.8489, 0.2065, 0.4658], ["O", 0.1511, 0.2505, 0.1533], ["Ga", 0.9363, 0.3353, 0.5146], ["Ga", 0.9104, 0.3662, 0.03], ["Ga", 0.2473, 0.8388, 0.7209], ["O", 0.865, 0.7877, 0.8443], ["O", 0.9798, 0.6984, 0.0341], ["O", 0.4133, 0.1233, 0.2322], ["O", 0.4245, 0.3216, 0.779], ["O", 0.6936, 0.5333, 0.5685], ["O", 0.2102, 0.9841, 0.6679], ["O", 0.5025, 0.1605, 0.445], ["O", 0.5603, 0.0225, 0.0753], ["O", 0.0392, 0.5202, 0.2318], ["O", 0.6946, 0.0446, 0.5819], ["O", 0.6525, 0.5741, 0.3687], ["O", 0.9375, 0.7089, 0.4351], ["O", 0.3697, 0.5022, 0.5227], ["La", 0.1192, 0.5884, 0.6448], ["Ga", 0.3518, 0.4265, 0.8637], ["O", 0.6937, 0.4718, 0.7994], ["Ga", 0.6682, 0.6772, 0.496], ["Ga", 0.723, 0.8538, 0.8908], ["Ga", 0.8174, 0.2253, 0.2435], ["O", 0.5787, 0.5472, 0.1355], ["O", 0.3419, 0.6017, 0.2698], ["La", 0.4138, 0.6605, 0.0823], ["Ga", 0.4639, 0.1913, 0.8549], ["O", 0.5033, 0.65, 0.7119], ["O", 0.1153, 0.8831, 0.9617], ["O", 0.7579, 0.4162, 0.0302], ["O", 0.6813, 0.1485, 0.3111], ["O", 0.2283, 0.389, 0.3436], ["O", 0.9016, 0.8956, 0.6269], ["O", 0.4541, 0.5316, 0.9173], ["O", 0.2592, 0.0434, 0.4047], ["O", 0.0512, 0.0779, 0.5444], ["Ga", 0.8391, 0.1129, 0.9573], ["Ga", 0.61, 0.1684, 0.0609], ["O", 0.147, 0.761, 0.2101], ["O", 0.2143, 0.4542, 0.7876], ["Ga", 0.6465, 0.0404, 0.7354], ["O", 0.8069, 0.6667, 0.2072], ["Ga", 0.0914, 0.0374, 0.9227], ["O", 0.5572, 0.2887, 0.1456], ["Ga", 0.4103, 0.6439, 0.5812], ["Ga", 0.7658, 0.9078, 0.5344], ["Ga", 0.2149, 0.079, 0.5439], ["Ga", 0.7183, 0.3467, 0.8911], ["O", 0.9119, 0.6056, 0.6784], ["O", 0.0923, 0.6311, 0.8403], ["O", 0.7523, 0.0288, 0.8594], ["O", 0.3181, 0.8108, 0.3857], ["O", 0.2784, 0.7143, 0.6278], ["Ga", 0.0863, 0.3602, 0.252], ["La", 0.6847, 0.9496, 0.2274], ["O", 0.2658, 0.2298, 0.5657], ["Ga", 0.2477, 0.2396, 0.0259], ["Ga", 0.0546, 0.1201, 0.1606], ["O", 0.5128, 0.7182, 0.4887]]}, "structure_after_r2scan": {"lattice_angstrom": [[11.583, -0.222, 0.024], [-0.222, 11.686, 0.213], [0.024, 0.213, 11.817]], "sites_fractional": [["Ga", 0.1719, 0.3174, 0.4786], ["O", 0.7538, 0.8661, 0.0387], ["Ga", 0.86, 0.7681, 0.1008], ["O", 0.6612, 0.3134, 0.506], ["O", 0.5511, 0.7601, 0.2161], ["O", 0.0264, 0.4178, 0.9428], ["O", 0.8884, 0.9603, 0.4294], ["Ga", 0.3522, 0.4857, 0.3656], ["O", 0.0462, 0.2663, 0.3928], ["Ga", 0.7235, 0.4408, 0.4204], ["O", 0.3447, 0.8759, 0.0956], ["La", 0.0436, 0.2851, 0.783], ["O", 0.9424, 0.1126, 0.2683], ["O", 0.6195, 0.8907, 0.7706], ["Ga", 0.4732, 0.7935, 0.3504], ["O", 0.1648, 0.1814, 0.9112], ["O", 0.9398, 0.3145, 0.1711], ["O", 0.8993, 0.873, 0.2082], ["O", 0.5989, 0.7191, 0.9065], ["O", 0.3584, 0.8276, 0.8317], ["O", 0.8902, 0.4558, 0.4391], ["O", 0.7385, 0.364, 0.2773], ["O", 0.7285, 0.7663, 0.6082], ["O", 0.1754, 0.0291, 0.1203], ["O", 0.7589, 0.1535, 0.0975], ["Ga", 0.4992, 0.7874, 0.7936], ["Ga", 0.0855, 0.6309, 0.1302], ["O", 0.3823, 0.1538, 0.99], ["Ga", 0.1552, 0.5149, 0.9271], ["Ga", 0.8635, 0.7572, 0.6917], ["Ga", 0.0352, 0.9747, 0.6774], ["La", 0.4691, 0.3168, 0.5699], ["Ga", 0.4084, 0.0353, 0.3746], ["O", 0.5241, 0.1288, 0.7287], ["O", 0.604, 0.2425, 0.9233], ["O", 0.8695, 0.3603, 0.6771], ["Ga", 0.7992, 0.4976, 0.6709], ["Ga", 0.6547, 0.4157, 0.1554], ["O", 0.0775, 0.376, 0.5884], ["O", 0.7245, 0.8158, 0.3947], ["O", 0.2771, 0.3905, 0.9927], ["Ga", 0.394, 0.0276, 0.1032], ["Ga", 0.9648, 0.1049, 0.4269], ["O", 0.9706, 0.0806, 0.0251], ["Ga", 0.1858, 0.8754, 0.1023], ["O", 0.0819, 0.8237, 0.7314], ["O", 0.4614, 0.378, 0.3596], ["O", 0.5258, 0.9435, 0.3488], ["Ga", 0.6532, 0.643, 0.2254], ["O", 0.0102, 0.0738, 0.7924], ["Ga", 0.9906, 0.5709, 0.3757], ["O", 0.1384, 0.6094, 0.4332], ["O", 0.2121, 0.6008, 0.0458], ["O", 0.8557, 0.2688, 0.9055], ["Ga", 0.0271, 0.7623, 0.8844], ["Ga", 0.4807, 0.2442, 0.2903], ["Ga", 0.8874, 0.8233, 0.3529], ["Ga", 0.686, 0.1638, 0.4664], ["Ga", 0.2273, 0.7032, 0.3354], ["Ga", 0.5799, 0.5798, 0.8341], ["O", 0.8536, 0.1966, 0.4886], ["O", 0.1519, 0.2479, 0.156], ["Ga", 0.9279, 0.3308, 0.5299], ["Ga", 0.9081, 0.3706, 0.0318], ["Ga", 0.2478, 0.8402, 0.7234], ["O", 0.8624, 0.7803, 0.8471], ["O", 0.9823, 0.6995, 0.033], ["O", 0.3943, 0.1195, 0.2322], ["O", 0.4226, 0.3222, 0.7747], ["O", 0.6946, 0.5298, 0.5631], ["O", 0.2225, 0.9911, 0.6825], ["O", 0.5028, 0.1618, 0.4315], ["O", 0.5528, 0.0245, 0.0822], ["O", 0.0405, 0.5155, 0.2348], ["O", 0.6862, 0.0382, 0.5751], ["O", 0.6594, 0.5745, 0.3654], ["O", 0.9264, 0.6962, 0.4261], ["O", 0.3673, 0.5057, 0.5255], ["La", 0.1193, 0.5901, 0.645], ["Ga", 0.3511, 0.4246, 0.8572], ["O", 0.6932, 0.4772, 0.8001], ["Ga", 0.6749, 0.677, 0.4884], ["Ga", 0.7255, 0.8551, 0.8892], ["Ga", 0.8182, 0.2215, 0.2402], ["O", 0.5675, 0.5395, 0.1395], ["O", 0.34, 0.6095, 0.2696], ["La", 0.4146, 0.6594, 0.0767], ["Ga", 0.465, 0.1927, 0.8531], ["O", 0.506, 0.6522, 0.7099], ["O", 0.1133, 0.8848, 0.9567], ["O", 0.7555, 0.4169, 0.0302], ["O", 0.7067, 0.1285, 0.3169], ["O", 0.2197, 0.3945, 0.3471], ["O", 0.8915, 0.9084, 0.6461], ["O", 0.4521, 0.5314, 0.9138], ["O", 0.2639, 0.0317, 0.4209], ["O", 0.062, 0.083, 0.5525], ["Ga", 0.8323, 0.1138, 0.9609], ["Ga", 0.6025, 0.172, 0.0672], ["O", 0.1401, 0.758, 0.2085], ["O", 0.2116, 0.4566, 0.7863], ["Ga", 0.6499, 0.0419, 0.7303], ["O", 0.7996, 0.6452, 0.179], ["Ga", 0.0883, 0.0398, 0.9255], ["O", 0.5529, 0.287, 0.1534], ["Ga", 0.4114, 0.6477, 0.5815], ["Ga", 0.7715, 0.9116, 0.534], ["Ga", 0.2251, 0.0809, 0.5538], ["Ga", 0.7184, 0.3508, 0.8924], ["O", 0.9131, 0.6113, 0.6792], ["O", 0.1027, 0.637, 0.8399], ["O", 0.7511, 0.0327, 0.8577], ["O", 0.3228, 0.815, 0.3775], ["O", 0.2809, 0.7199, 0.6278], ["Ga", 0.0852, 0.3533, 0.2535], ["La", 0.6898, 0.9491, 0.2216], ["O", 0.2751, 0.2345, 0.5596], ["Ga", 0.2475, 0.2407, 0.0283], ["Ga", 0.0524, 0.1144, 0.1591], ["O", 0.5168, 0.7138, 0.4809]]}, "run_times": ["r²SCAN and HSE06 on the channel's crystal in our DFT code (8 atoms): 8 s on 16 vCPUs (Intel Xeon).", "melt, quench and vibrations of the glass with PET-MAD, 6 runs (120 atoms): 1,755 to 3,401 s each on 4 vCPUs (AMD EPYC, Intel Xeon).", "r²SCAN relaxation of the glass in our DFT code, 6 runs (120 atoms): 153 to 1,069 s each on 16 vCPUs (AMD EPYC, Intel Xeon).", "levels of the glass in our DFT code, once with HSE06 and twice with dielectric-dependent PBE0, 6 runs (120 atoms): 466 to 1,657 s each on 16 vCPUs (AMD EPYC, Intel Xeon).", "melt and quench of the insulator on the channel with PET-MAD, 10 runs (290 atoms): 1,065 to 2,016 s each on 16 vCPUs (AMD EPYC).", "r²SCAN relaxation of the stack in our DFT code, 10 runs (386 atoms): 234 to 537 s each on 16 vCPUs (Intel Xeon)."]}